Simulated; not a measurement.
{"formula": "Ti2Nb4C3P3", "space_group": "C2/c", "property": "plasma frequency and Fermi velocity", "method": {"name": "r²SCAN", "program": "The DFT code and BoltzTraP2 26.3.1", "known_error": "In our tests on 28 metals, its plasma frequencies missed the measured ones by 13% in the median and were mostly too high, most of all in the magnets Fe and FeSn, at 1.7 and 2.6 times the measured."}, "notes": ["BoltzTraP2 interpolated the bands from 1392 irreducible k-points. The sums over the Fermi surface are at 300 K, without spin–orbit coupling. The plasma frequency is Drude's, unscreened. All electrons are taken to have one mean free path λ, which isn't calculated. Correlations that make electrons heavier are left out."], "values": {"plasma_frequency_eV": 3.54, "rms_fermi_velocity_1e5_m_per_s": 5.12, "resistivity_times_mean_free_path_1e-16_ohm_m2": 20.8, "lowest_plasma_frequency_eV": 3.48, "highest_plasma_frequency_eV": 3.65, "resistivity_times_mean_free_path_along_best_axis_1e-16_ohm_m2": 20.6, "resistivity_times_mean_free_path_along_worst_axis_1e-16_ohm_m2": 21.0}, "structure": {"cell": {"a": 9.793, "b": 5.661, "c": 11.942, "beta": 105.85}, "sites": [["Ti", "8f", 0.0491, 0.0826, 0.8997], ["Nb", "8f", 0.1168, 0.415, 0.1007], ["Nb", "8f", 0.2173, 0.4171, 0.3994], ["C", "4c", 0.25, 0.25, 0], ["C", "8f", 0.0813, 0.2438, 0.5], ["P", "4e", 0, 0.5928, 0.25], ["P", "8f", 0.1619, 0.0787, 0.2499]], "relaxed_in": "r²SCAN", "starting_structure": "a calculated one from the Open Quantum Materials Database"}, "ground_state": {"method": "r²SCAN", "program": "dft", "energy_above_hull_meV_per_atom": 0, "magnetic_order": "none"}, "notes_on_the_results": {"notes": ["The plasma frequency is 3.65 eV at 11° from the normal to the ab plane, 3.49 along b and 3.48 at 11° from a, with a root mean square of 3.54. On their own k-mesh, these sums have 0.24 states per eV and atom at the Fermi level.", "The resistivity times λ is 21.0 × 10⁻¹⁶ Ω m² at 6° from [10−1] and 20.6 across that direction, with a harmonic mean of 20.8."]}, "run_times": {"this_property": ["r²SCAN single point with band energies, 8 runs (24 atoms, 144 k-points): from 16 s (bands at 78 k-points) to 66 s (bands at 696 k-points) on 16 vCPUs, summing to 6.2 min.", "BoltzTraP2, band interpolation and Boltzmann transport, 4 runs (24 atoms): from 3 s (10 bands, 78 irreducible k-points) to 9 s (11 bands, 1,392 irreducible k-points) on 4 vCPUs (Intel Xeon), summing to 19 s.", "Together these used 1.7 vCPU-hours."]}}